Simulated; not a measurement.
{"formula": "GeSiO4", "space_group": "P3_121", "property": "surface energy and band edges", "of": {"face": "(0 0 0 1)", "terminations": ["O, with Si at 0.51 Å beneath it as cut", "O, with Ge at 0.60 Å beneath it as cut"]}, "method": {"name": "r²SCAN on a slab, with HSE06 for the band edges that are marked so", "program": "dft", "known_error": "In our tests on ten faces, ionisation energies were on average 0.4 eV off in HSE06 and 0.8 in r²SCAN, and up to 1.1 and 1.7 too low (MgO), and seven faces' affinities 0.3 and 0.4 eV off on average, and up to 0.9 and 1.2; the surface energy is untested."}, "notes": ["The cut parts groups that share a corner in the crystal, and leaves the bridging O on only one of them. Such a face may bond again in a way that wasn't found, and lie much lower.", "The band edges are the crystal's own, and leave out the face's states in the gap, which either side may hold.", "The cut breaks 4.7 Ge–O (1.74 Å) and 4.7 Si–O (1.62 Å) bonds per nm², for the two new faces together.", "The slab's two sides differ, so its energy and stress are their means, and any pair of numbers is in the order of the terminations.", "The slab is bare and stoichiometric. A learned potential (PET-OMat) chose its cut and starting positions, from which r²SCAN relaxed it, with its middle held. A reconstruction may have been missed.", "The remaining notes are on the crystal's structure and ground state.", "The gap in r²SCAN is typically 20 to 30% too narrow, by our tests."], "caution": "Some of these results are doubtful; see the notes after them.", "structure": {"cell": {"a": 4.95, "c": 11.063}, "sites": [["Ge", "3a", 0.4577, 0, "1/3"], ["Si", "3b", 0.4588, 0, "5/6"], ["O", "6c", 0.1063, 0.7015, 0.2791], ["O", "6c", 0.1254, 0.7195, 0.7867]], "relaxed_in": "r²SCAN", "starting_structure": "an ordered model of a disordered alloy, made by putting other elements into a structure from the Materials Project or the Crystallography Open Database and relaxing it with the learned potential PET-OMat", "slab": {"atoms": 36, "thickness_A": 22.1, "surface_cell": {"a": 4.95, "b": 4.95, "gamma": 120.0}}}, "values": {"mean_surface_energy_J_per_m2": 1.33, "ionisation_energy_eV": [9.05, 10.39], "electron_affinity_eV": [3.78, 5.12], "ionisation_energy_hse06_eV": [9.93, 11.32], "electron_affinity_hse06_eV": [3.42, 4.82], "filled_surface_states_above_valence_top_eV": 1.74, "mean_tensile_surface_stress_averaged_over_directions_N_per_m": -1.8, "outer_atoms_move_out_from_slab_middle_A": [{"O": -0.95}, {"O": 0.08}]}, "ground_state": {"method": "r²SCAN", "program": "dft", "energy_above_hull_meV_per_atom": 41, "magnetic_order": "none"}, "notes_on_the_results": {"notes": ["Relaxing forms new Si–O bonds of 1.61 Å in place of severed ones.", "It moves O atoms by up to 3.1 Å, so the values are of a face that has rearranged, and may no longer end as it was cut.", "The surface energy isn't converged with thickness: a thinner slab gives 1.46 J/m².", "The face's states suggest that broken Ge–O and Si–O bonds are left dangling, and a face that rebonds can have a far lower energy and other band edges."]}, "run_times": {"this_property": ["The learned potential PET-OMat, first guess at the structure, which DFT may not use (18 atoms): 8 s on 4 vCPUs (AMD EPYC).", "The learned potential PET-OMat, screening and relaxations of candidate slabs, 4 runs: from 69 s (at most 128 atoms, 1 face) to 9.0 min (at most 128 atoms, 12 faces) on 16 vCPUs (AMD EPYC), summing to 22 min.", "r²SCAN relaxation in a fixed cell, 8 runs (cell with vacuum): from 12 s (18 atoms, 16 k-points, 7 steps) to 2.8 min (180 atoms, 4 k-points, 8 steps) on 16 vCPUs (AMD EPYC), summing to 10 min.", "r²SCAN single point, 11 runs (cell with vacuum): from 14 s (72 atoms, 3 k-points) to 1.9 min (180 atoms, 5 k-points) on 16 vCPUs (AMD EPYC), summing to 8.1 min.", "r²SCAN single point, 5 runs: from 10 s (18 atoms, 75 k-points) to 40 s (36 atoms, 35 k-points) on 4 vCPUs (AMD EPYC), summing to 1.8 min.", "r²SCAN single point with band energies, 4 runs (cell with vacuum): from 46 s (36 atoms, 25 k-points, bands at 38 k-points) to 4.8 min (180 atoms, 5 k-points, bands at 13 k-points) on 16 vCPUs (AMD EPYC), summing to 12 min.", "r²SCAN single point with band energies (18 atoms, 36 k-points, bands at 1 k-point): 8 s on 4 vCPUs (AMD EPYC).", "HSE06 single point with band energies (18 atoms, 36 k-points, bands at 1 k-point): 23 s on 16 vCPUs (AMD EPYC).", "HSE06 single point, 2 runs (cell with vacuum): 82 s (18 atoms, 9 k-points) and 29 min (72 atoms, 3 k-points) on 16 vCPUs (AMD EPYC).", "HSE06 single point, 2 runs (108 atoms, 3 k-points, cell with vacuum): 57 to 60 min each on 32 vCPUs (AMD EPYC).", "Together these used 85 vCPU-hours.", "These runs were for 4 cuts of its faces together."]}}